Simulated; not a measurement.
{"formula": "CsFeAsF6", "space_group": "C2", "property": "magnetic ordering temperature, exchange couplings and magnons", "method": {"name": "r²SCAN+U (U = 2.5 eV on Fe) fit to collinear orders' energies, with a classical Monte Carlo", "program": "The DFT code and UppASD 6.0.2", "known_error": "On oxides and fluorides with a U it was mostly too low, and came within a quarter of the measured ordering temperature for 7 of 9 in our first test but only 1 of 11 in a second, where it gave 0.1 to 2 times the measured one, and it was far too high for a ferromagnetic iodide."}, "notes": ["These values belong to the calculated collinear order, which may well not be the real one, and another order would have others.", "The couplings are from the energies of collinear orders, with the relaxed crystal held. 20 runs were made, in cells of up to 36 atoms. The k-meshes have 16 to 40 points.", "The model leaves out anisotropy, which can hold a collinear order against a small gain.", "The Curie–Weiss temperature is much rougher than an ordering temperature, and can have the wrong sign where couplings compete.", "A coupling's neighbours are the number of such pairs that an atom of its first site has, on average.", "With the same couplings, quantum spins S would have mean-field and Curie–Weiss temperatures (S + 1)/S times as large as these classical ones.", "With a U the couplings and magnons may still be too strong. Classical spins order too low, which can hide that in the temperature.", "The remaining notes are on the crystal's structure and ground state.", "In our tests on five chlorides and bromides, the gap in r²SCAN with a U was up to 1.5 eV too narrow. We have tested no fluoride, whose gap may be several eV too narrow.", "r²SCAN+U can choose the wrong magnetic order, or give one to a crystal that really has none."], "caution": "Some of these results are doubtful; see the notes after them.", "structure": {"cell": {"a": 6.129, "b": 8.924, "c": 6.25, "beta": 91.88}, "sites": [["Cs", "2a", 0, 0, 0], ["Fe", "2b", 0, 0.686, 0.5], ["As", "2b", 0, 0.3209, 0.5], ["F", "4c", 0.1101, 0.4714, 0.6657], ["F", "4c", 0.2305, 0.8376, 0.6632], ["F", "4c", 0.2074, 0.6978, 0.2777]], "relaxed_in": "r²SCAN+U (U = 2.5 eV on Fe)", "starting_structure": "a calculated one from the Alexandria database"}, "values": {"curie_temperature_K": null, "mean_field_temperature_K": null, "curie_weiss_temperature_K": -0.75, "model_keeps_the_order": false, "magnon_bandwidth_meV": null, "mean_spins_with_what_they_induce_μB": {"Fe": 4.0}, "chief_couplings": [{"pair": "Fe–Fe", "distance_Å": 5.41, "neighbours": 4, "J_meV": -0.04}, {"pair": "Fe–Fe", "distance_Å": 6.13, "neighbours": 2, "J_meV": -0.01}, {"pair": "Fe–Fe", "distance_Å": 6.25, "neighbours": 2, "J_meV": 0.0}, {"pair": "Fe–Fe", "distance_Å": 8.34, "neighbours": 4, "J_meV": 0.0}, {"pair": "Fe–Fe", "distance_Å": 8.9, "neighbours": 2, "J_meV": 0.0}]}, "ground_state": {"method": "r²SCAN+U", "program": "dft", "energy_above_hull_meV_per_atom": 118, "magnetic_order": "ferromagnetic", "kind_of_order_is_decided_in_this_method": false}, "notes_on_the_results": {"notes": ["They are fitted to E = −Σ J e·e over pairs of unit vectors, so a positive J favours parallel spins. There are 7 couplings, out to 8.9 Å, which take in those of longer bonds. Of the couplings, 2 are too small to tell from none, and taken as none. The fit misses the energies by 0.00 meV per spin, where those energies span 0.17 meV per spin. One of the orders lies 0.17 meV per spin below the calculated order.", "All of one atom's couplings add up to: Fe −0.20 meV.", "Cooled in UppASD, the model ends in another collinear order, 0.17 meV per spin below this order. In that state the Fe–Fe pairs at 5.41 Å that are parallel in this order have a mean cosine of −1.00, and the Fe–Fe pairs at 8.34 Å that are parallel in this order have a mean cosine of −1.00.", "In a classical Monte Carlo (UppASD) the cooled state orders at 0.28 K, against 0.55 K in mean field. Since that state isn't the collinear order that was calculated, neither of its temperatures is given as a value.", "The remaining notes are on the crystal's structure and ground state.", "The magnetic order is undecided, since the lowest states are too close to rank with confidence."]}, "run_times": {"this_property": ["r²SCAN+U single point, 6 runs (18 atoms, spin-polarised): from 15 s to 28 s (both of those: 32 k-points) on 4 vCPUs (AMD EPYC), summing to 2.0 min.", "r²SCAN+U single point, 14 runs (spin-polarised): from 10 s (18 atoms, 40 k-points) to 46 s (36 atoms, 18 k-points) on 16 vCPUs, summing to 6.4 min.", "UppASD, classical Heisenberg Monte Carlo temperature scan with the model's ground state (1 spin and 7 couplings per cell, supercells of some thousands of spins): 22 s on 16 vCPUs (AMD EPYC).", "Together these used 1.9 vCPU-hours."]}}